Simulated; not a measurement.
{"formula": "YRhIn", "space_group": "Pnma", "property": "optical response and colour of a metal", "method": {"name": "r²SCAN", "program": "dft", "known_error": "In our tests on 21 metals, its reflectance near 633 nm missed the measured one by 4 percentage points in the median, but by 19 to 28 in copper, TiN and AuAl₂, and in an earlier test by 38 in VN."}, "notes": ["The spectrum is that of independent particles, without local fields or spin–orbit coupling. The free electrons' damping isn't calculated, but taken as 0.1 eV. The transitions between bands are smeared by 0.1 eV, and their lifetimes, which would smooth peaks and dips, are left out.", "A reflectance is a flat surface's at normal incidence, and the colour is that of its mirror reflection in daylight. They and ε are means over polarisations. The film is free-standing and has that mean ε, and the sunlight is AM1.5G. The sphere is far smaller than the wavelength, and a value for a range is a mean over photon energy. The dip is the lowest clear local minimum from 390 to 750 nm, and its place is only rough.", "The lowest plasmon is taken as the first energy at which ε₁ rises through zero with an ε₂ under 2, or under 5 if that zero is sharp. The strongest peak of energy loss can lie far higher. Over 8 eV ε₁ often grazes zero, so the plasmon can be many eV wide, and another zero could have counted. Its energy hasn't been tested against measurement."], "structure": {"cell": {"a": 7.028, "b": 4.27, "c": 8.446}, "sites": [["Y", "4c", 0.0378, 0.25, 0.1771], ["Rh", "4c", 0.2488, 0.25, 0.8719], ["In", "4c", 0.1419, 0.25, 0.5608]], "relaxed_in": "r²SCAN", "starting_structure": "a calculated one from the Alexandria database"}, "values": {"unscreened_plasma_energy_of_free_electrons_eV": 3.68, "least_unscreened_plasma_energy_over_polarisations_eV": 2.35, "polarisation_of_plasmon_and_onset": "along b", "lowest_plasmon_eV": 13.14, "interband_onset_eV": null, "reflectance_percent": {"450 nm": 58, "550 nm": 53, "633 nm": 50, "650 nm": 50}, "permittivity_at_633_nm": {"ε1": 3.8, "ε2": 17}, "dip_in_reflectance": {"wavelength_nm": 630, "reflectance_percent": 50}, "interband_ε2": {"0.5 eV": 56, "0.75 eV": 45, "1 eV": 36, "1.25 eV": 27, "1.5 eV": 23, "2 eV": 17, "3 eV": 13, "5 eV": 6.4}, "colour_CIELAB": {"L*": 78, "a*": -1, "b*": -4, "C*": 5}, "sunlight_absorbed_by_an_opaque_piece_percent": 42, "daylight_through_a_10_nm_film_percent": 22, "width_of_hyperbolic_range_eV": 0.0, "absorption_of_a_small_sphere_in_water_um2_per_um3": {"400 to 700 nm": 15, "700 to 1350 nm": 5.5}, "mean_interband_ε2_from_800_to_2500_nm": 36}, "ground_state": {"method": "r²SCAN", "program": "dft", "energy_above_hull_meV_per_atom": 0, "magnetic_order": "none"}, "notes_on_the_results": {"notes": ["The free electrons' plasma energy is 3.68 eV (3.7 along a, 4.6 along b and 2.4 along c). The plasmon is given for light polarised along b, where the crystal conducts best. That polarisation's ε₁ first rises through zero at 1.98 eV, but with an ε₂ of 17 that is too damped to count as a plasmon. The lowest zero that is sharp, or has little loss, is the plasmon at 13.14 eV.", "Up to 8 eV, the mean ε₂ of the transitions between bands has a local peak of 22 at 2.4 eV. For light polarised along b, the ε₂ of the transitions between bands is already over 1 at 0.3 eV, the lowest energy that is looked at, so no onset is given. A clear window, in which it stays under 1 just above the plasmon, is looked for only where the plasmon lies under 5 eV.", "At 633 nm, by axis, ε is −2.3 + 15i along a, −0.10 + 16i along b and 14 + 19i along c. Depending on the polarisation, it reflects 53% along a, 51% along b and 48% along c, a contrast of 5 points.", "The absorption of a small sphere of it in water has no strong, clear peak between 0.5 and 5 eV, but rises to 78 μm² per μm³ by 5 eV. The sphere's plasmon needs ε₁ near −3.5 and a small ε₂.", "From 0.31 eV to 2.09 eV, ε₁ is negative for one polarisation and positive for another, and that is the widest of several such stretches. But to count as hyperbolic it has to be larger in size than ε₂ in both, and no such range is 0.05 eV wide. Within that stretch it comes nearest at 1.66 eV, where ε is −8.3 + 21i along a, −7.1 + 19i along b and 6.7 + 17i along c."]}, "run_times": {"this_property": ["r²SCAN single point with independent-particle optics (12 atoms, 240 k-points, 120-point k-mesh for the optics, 197 bands, k·p interpolation between the k-points): 93 s on 4 vCPUs (Intel Xeon)."]}}